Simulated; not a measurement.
{"formula": "LaSbTe", "space_group": "Pnma", "property": "Mössbauer parameters", "of": {"nucleus": "121Sb"}, "method": {"name": "r²SCAN+rVV10", "program": "dft", "known_error": "These runs use's own PAW data, which differ from the ground state's."}, "notes": ["The parameters are for atoms at rest. Velocities are for the γ ray of 37.13 keV. The coupling is eQVzz, for the ground level's tabulated quadrupole moment Q of −543 mb (Stone, IAEA, INDC(NDS)-0833, 2021).", "Spin–orbit coupling is left out, which can move the gradients at and beside Sb and Te. In our tests it moved some heavy elements' by next to nothing, and Bi's in Bi₂Se₃ by over half."], "caution": "The crystal's structure or ground state is in some doubt; see the notes after the results.", "values": {"sites": {"Sb": {"isomer_shift_mm_per_s": -1.08, "quadrupole_coupling_mm_per_s": 20.96, "Vzz_1e21_V_per_m2": -47.8, "asymmetry": 0.1, "Vzz_axis": "along a"}}}, "structure": {"cell": {"a": 19.326, "b": 4.393, "c": 4.422}, "sites": [["La", "4c", 0.1396, 0.25, 0.2364], ["Sb", "4c", 0.0013, 0.25, 0.723], ["Te", "4c", 0.3135, 0.25, 0.2378]], "relaxed_in": "r²SCAN+rVV10", "starting_structure": "a calculated one from the Materials Project"}, "ground_state": {"method": "r²SCAN+rVV10", "program": "dft", "energy_above_hull_meV_per_atom": 0, "magnetic_order": "none"}, "notes_on_the_results": {"notes": ["By Löwdin's projections in the DFT code, Sb's valence shell holds 1.68 s and 3.39 p electrons, of which the p orbital along the axis of Vzz holds 1.43 electrons, and the two across it 0.98 each on average. These counts move charge from anions to cations, so they compare only between sites with like neighbours, and to about 0.03 electron. In our tests such counts followed large changes of a gradient, but not always those of about 10%. In a few test crystals an s electron was worth about −19 mm/s of shift, and a p electron +1.", "The isomer shift is against InSb, from the density at the nucleus by a straight line that is fitted to the measured shifts of 16 sites. How well it ranks similar crystals hasn't been tested.", "The remaining notes are on the crystal's structure and ground state.", "The ground state's bands, in r²SCAN+rVV10, touch or overlap only slightly, and that functional can close a real gap."]}, "run_times": {"this_property": ["r²SCAN+rVV10 single point with electric field gradients (12 atoms, 576 k-points): 2.5 min on 4 vCPUs (Intel Xeon).", "r²SCAN+rVV10 single point with electric field gradients on a coarser k-mesh as a check (12 atoms, 252 k-points): 58 s on 4 vCPUs (Intel Xeon).", "r²SCAN+rVV10 single point (12 atoms, 252 k-points): 21 s on 16 vCPUs (AMD EPYC).", "Together these used 19 vCPU-minutes."]}}